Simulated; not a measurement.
{"formula": "La3SbSe6", "space_group": "Cmc2_1", "property": "Mössbauer parameters", "of": {"nucleus": "121Sb"}, "method": {"name": "r²SCAN+rVV10", "program": "dft", "known_error": "In our tests its isomer shifts missed 16 measured ones by 0.5 mm/s on average, and its quadrupole couplings missed 83 measured ones of various elements, three of them Sb's, by 10% in the median."}, "notes": ["The parameters are for atoms at rest. Velocities are for the γ ray of 37.13 keV. The coupling is eQVzz, for the ground level's tabulated quadrupole moment Q of −543 mb (Stone, IAEA, INDC(NDS)-0833, 2021).", "The isomer shift is against InSb, from the density at the nucleus by a straight line that is fitted to the measured shifts of 16 sites. In our tests that line put InSb itself at +0.47 mm/s, and not at zero. How well it ranks similar crystals hasn't been tested.", "Spin–orbit coupling is left out, which can move the gradients at and beside Sb. In our tests it moved some heavy elements' by next to nothing, and Bi's in Bi₂Se₃ by over half.", "The remaining notes are on the crystal's structure and ground state.", "The gap in r²SCAN+rVV10 is typically 20 to 30% too narrow, by our tests."], "values": {"sites": {"Sb": {"isomer_shift_mm_per_s": -6.62, "quadrupole_coupling_mm_per_s": 2.73, "Vzz_1e21_V_per_m2": -6.23, "asymmetry": 0.46, "Vzz_axis": "at 47° to its shortest bond (to Se)"}}}, "structure": {"cell": {"a": 11.512, "b": 14.414, "c": 7.29}, "sites": [["La", "4a", 0, 0.098, 0], ["La", "8b", 0.1837, 0.3997, 0.0967], ["Sb", "4a", 0, 0.3242, 0.6155], ["Se", "4a", 0, 0.2663, 0.2505], ["Se", "4a", 0, 0.49, 0.8537], ["Se", "8b", 0.1643, 0.0294, 0.2967], ["Se", "8b", 0.1649, 0.2398, 0.801]], "relaxed_in": "r²SCAN+rVV10", "starting_structure": "a calculated one from the Alexandria database"}, "ground_state": {"method": "r²SCAN+rVV10", "program": "dft", "energy_above_hull_meV_per_atom": 63, "magnetic_order": "none"}, "notes_on_the_results": {"notes": ["By Löwdin's projections, Sb's valence shell holds 1.89 s and 2.45 p electrons, of which the p orbital along the axis of Vzz holds 0.85 electrons, and the two across it 0.80 each on average. These counts move charge from anions to cations, so they compare only between sites with like neighbours, and to about 0.03 electron. In our tests an imbalance of under 0.2 electron followed the gradient poorly. In a few test crystals an s electron was worth about −19 mm/s of shift, and a p electron +1."]}, "run_times": {"this_property": ["r²SCAN+rVV10 single point with electric field gradients (20 atoms, 72 k-points): 29 s on 16 vCPUs (AMD EPYC).", "r²SCAN+rVV10 single point (20 atoms, 72 k-points): 40 s on 16 vCPUs (AMD EPYC).", "Together these used 18 vCPU-minutes."]}}